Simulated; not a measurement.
{"formula": "C7H7BrN2O", "space_group": "P2_1", "property": "spin–orbit splittings at the band edges", "method": {"name": "r²SCAN with spin–orbit coupling", "program": "dft", "known_error": "In our tests on 11 semiconductors with no atom heavier than tellurium, r²SCAN's split-off energies were typically 5% under the measured ones (in Carrier and Wei, arXiv:cond-mat/0403409), while its gaps are usually too narrow, and its spin splittings have had only one test against measurement (Sakano et al., arXiv:1205.3005)."}, "notes": ["The bands, and so the gap, were made self-consistent with spin–orbit coupling, with no atom moved.", "Coordinates of k are in the reciprocal axes of the conventional cell.", "The remaining notes are on the crystal's structure and ground state.", "In a crystal of molecules, the gap in r²SCAN+rVV10 was typically 35 to 45% narrower than by G₀W₀ in our tests."], "values": {"r²SCAN_gap_without_the_coupling_eV": 3.82, "r²SCAN_gap_with_the_coupling_eV": 3.82, "valence_top_at": "zone-boundary point k = (0.5, 0, −0.5)", "conduction_bottom_at": "near k = (0, 0.46, 0.5)", "valence_spin_splitting_meV": 0, "valence_spin_splitting_coefficient_α_eV_Å": "under 0.05", "conduction_spin_splitting_meV": 0}, "structure": {"cell": {"a": 4.577, "b": 5.312, "c": 15.518, "beta": 96.89}, "sites": [["C", "2a", -0.001, 0, 0.2569], ["C", "2a", 0.0784, 0.8376, 0.1936], ["C", "2a", 0.1482, 0.9889, 0.3401], ["C", "2a", 0.2214, 0.3655, 0.0922], ["C", "2a", 0.3041, 0.6633, 0.2141], ["C", "2a", 0.3737, 0.8177, 0.3617], ["C", "2a", 0.4499, 0.6543, 0.2983], ["H", "2a", -0.0326, 0.8499, 0.128], ["H", "2a", 0.1776, 0.6339, 0.7589], ["H", "2a", 0.2355, 0.0995, 0.9985], ["H", "2a", 0.3793, 0.9734, 0.8472], ["H", "2a", 0.3752, 0.0187, 0.6854], ["H", "2a", 0.4196, 0.7073, 0.954], ["H", "2a", 0.4877, 0.8094, 0.4269], ["O", "2a", 0.0533, 0.8766, 0.9129], ["N", "2a", 0.358, 0.2194, 0.0389], ["N", "2a", 0.4003, 0.5019, 0.1513], ["Br", "2a", 0.0425, 0.2144, 0.4264]], "relaxed_in": "r²SCAN+rVV10", "starting_structure": "a measured one from the Crystallography Open Database"}, "ground_state": {"method": "r²SCAN+rVV10", "program": "dft", "energy_above_hull_meV_per_atom": 225, "magnetic_order": "none"}, "notes_on_the_results": {"notes": ["Without the coupling, neither edge is a threefold level that lies clear of the other bands, so no split-off energy is given.", "Spins at the valence edge: the band's two branches lie within 1 meV of each other. Near the zone-boundary point k = (0.5, 0, −0.5) they have no splitting that is linear in k, or one with a coefficient under 0.05 eV Å. The fit gives about 0.013, which is too small to be resolved here.", "Spins at the conduction edge: the band's two branches lie within 1 meV of each other. The edge lies 0.049 Å⁻¹ from the zone-boundary point k = (0, 0.5, 0.5), where time reversal makes them meet, and 2.3 meV lower than the band there. That is more than the splitting, so the edge has been moved by something else, and no linear coefficient describes it."]}, "run_times": {"this_property": ["r²SCAN single point (36 atoms, 24 k-points): 19 s on 4 vCPUs (Intel Xeon).", "r²SCAN single point (36 atoms, 112 k-points): 23 s on 16 vCPUs (Intel Xeon).", "r²SCAN single point with band energies, 3 runs (36 atoms, 24 k-points): from 15 s (bands at 39 k-points) to 22 s (bands at 70 k-points) on 16 vCPUs (Intel Xeon), summing to 54 s.", "r²SCAN+SOC single point with band energies (36 atoms, 24 k-points, with a search for the band edges over many further k-points): 1.7 min on 16 vCPUs (Intel Xeon).", "Together these used 50 vCPU-minutes."]}}